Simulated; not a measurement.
{"material": "amorphous SiO₂/largely crystalline HfO₂ with an oxide layer of 75% Ba and 25% Rb", "family": "dipole layers between amorphous silica and largely crystalline hafnia", "design": {"dopant": "Ba", "codopant": "Rb", "share": 25}, "added_cations_1e14_per_cm2": {"Ba": 5.44, "Rb": 1.81}, "method": "Learned potentials made this structure. NEP89 quenched the two films, and PET-MAD relaxed them, and then, with every mass set to 25 u, melted the middle of the stack at 5000 K, held it at 3200 K for 4.5 ps, cooled it to 1400 K in 9 ps and then to 100 K, and relaxed it. r²SCAN at 500 eV (PAW, Γ point, dipole correction) then relaxed it for up to 12 steps, towards 0.12 eV/Å. Atoms tagged 0 stayed where the potentials put them, and those tagged 2 moved as one body. The undoped stacks' and crystalline oxides' values were calculated beforehand in the DFT code, with the same PAW files. A threshold shift is the vacuum step of a blank, which is the same stack with a layer of HfO₂, less this stack's.", "check_against_measurements": "This method missed its check: for six elements, differences between mean shifts were 0.32 V off, where 0.25 was allowed and predicting no change gives 0.44. That supports a large change's direction, and not its size. The other quantities are unchecked. No measured shift was compared for Ba. No measured shift was compared for Rb.", "limits": "There is no silicon channel, gate metal or fixed charge, and the layer was put at the interface by hand. The potentials have no explicit long-range electrostatics. PET-MAD's energies favour large dipoles more than r²SCAN's do, so it probably exaggerates differences between layers. The slab's free faces can set its gap. The melt's height is fixed by an assumed volume for each oxide, which the added thickness mostly repeats.", "note": "This is one small glass. Its step scatters from glass to glass by 0.6 to 1.2 V, depending on the layer, so only the mean of many is a prediction. A state's shares are as the DFT code divides it among the atoms, and another division would give other shares.", "zero_of_the_shifts": "The blank only adds HfO₂ to HfO₂, which should shift nothing, yet its vacuum step lies 0.26 ± 0.05 V from that of the stack with no layer, for an unknown cause. So the zero of these shifts is unsure by about that much, and those from the blank were mostly more negative than the measured ones.", "threshold_shift_of_all_cells_V": {"mean": -1.419, "standard_error": 0.091, "cells": 123, "mean_from_the_stack_with_no_layer": -1.155}, "r2SCAN": {"vacuum_step_hafnia_less_silica_eV": 1.151, "slab_gap_eV": 2.996, "highest_filled_state_shares": {"O": 0.95, "Si": 0.0, "Hf": 0.04, "Rb": 0.0, "Ba": 0.0}, "lowest_empty_state_shares": {"O": 0.59, "Si": 0.17, "Hf": 0.01, "Rb": 0.03, "Ba": 0.21}, "threshold_shift_V": -2.547, "largest_force_left_eV_per_angstrom": 1.118, "dopants": {"Ba": {"effective_coordination_number": 5.57, "oxygen_bond_angstrom": 2.699, "share_of_its_oxygens_on_Si": 0.5, "share_of_its_oxygens_on_Hf": 0.62}, "Rb": {"effective_coordination_number": 6.38, "oxygen_bond_angstrom": 2.964, "share_of_its_oxygens_on_Si": 0.92, "share_of_its_oxygens_on_Hf": 0.31}}, "Si_O_Si_bridges": 43, "oxygens_on_one_Si": 10, "O_O_bonds": 0}, "structure_from_the_learned_potentials": {"cell_angstrom": [10.5, 10.5, 30.0], "elements": "O O Si O Si O O O O O Si Si O O O O O O O Si O O Si O O O O O Si O O O O Si O Si O Si O O Si O O O Si O O O Si O Si Si Si Si Si O O O O O O O O O Si Si Si Si O Si O Si O O O Hf O O O O O O O Hf Hf O O O O O Hf Hf O O O O O O Hf Hf O O Hf O Hf O O Hf Hf O Hf Hf O O Hf O Hf O O Hf O O O O O O Hf O Hf O O Hf O O O Hf O Hf Hf O O Hf Hf O Rb Ba O O Rb O Ba Ba O Ba O O O Ba Ba", "tags": "111011001000011111000100110010101011101010011011010000000011000001111111212212121112222111212211112111111221122112221222212122221122111211222112111111111111111", "positions_angstrom": [[0.232, 3.214, 12.055], [10.19, 4.074, 9.475], [2.3, 0.455, 9.628], [2.556, 7.418, 8.884], [1.419, 2.103, 11.943], [9.658, 2.956, 16.108], [2.048, 0.667, 8.057], [3.734, 3.728, 6.123], [1.597, 9.548, 10.069], [0.396, 8.59, 7.84], [4.088, 7.032, 8.534], [5.14, 9.681, 7.005], [4.251, 5.845, 7.446], [2.71, 3.134, 12.126], [4.518, 7.868, 12.879], [0.058, 5.854, 16.996], [0.265, 7.313, 10.183], [0.613, 6.979, 12.86], [7.866, 5.01, 7.734], [4.957, 4.532, 6.808], [5.914, 10.472, 8.206], [8.22, 0.049, 9.599], [1.022, 4.642, 8.697], [4.654, 8.32, 7.744], [6.308, 1.374, 10.661], [6.115, 9.236, 10.362], [7.579, 8.41, 8.035], [7.849, 2.363, 8.474], [8.154, 2.443, 15.644], [9.134, 9.117, 5.963], [1.227, 0.854, 12.882], [1.551, 3.405, 7.785], [6.98, 4.5, 10.04], [1.189, 8.236, 9.188], [5.106, 10.375, 12.45], [10.049, 6.919, 11.657], [4.797, 5.66, 14.458], [7.139, 3.821, 8.554], [3.235, 5.698, 12.225], [9.204, 5.132, 5.591], [3.03, 4.448, 11.196], [6.347, 9.361, 5.929], [3.873, 10.435, 6.332], [2.066, 4.868, 9.952], [4.575, 6.239, 13.017], [7.524, 7.031, 5.848], [5.893, 5.747, 12.091], [1.546, 1.658, 10.371], [2.306, 0.413, 6.473], [3.854, 0.34, 10.14], [7.704, 5.474, 6.186], [7.001, 9.549, 9.029], [0.225, 5.644, 5.979], [2.143, 3.384, 6.244], [7.676, 8.526, 6.41], [5.615, 3.677, 8.025], [6.231, 4.824, 5.779], [2.024, 1.841, 5.74], [5.052, 6.57, 9.762], [8.626, 2.515, 10.95], [0.423, 7.21, 5.523], [0.58, 5.734, 7.573], [1.295, 9.807, 5.808], [1.266, 4.502, 5.414], [0.193, 8.676, 6.248], [5.649, 5.276, 10.55], [9.689, 3.845, 10.995], [7.768, 1.596, 9.908], [9.362, 5.326, 11.589], [5.281, 0.072, 10.857], [6.792, 8.866, 14.003], [5.265, 9.175, 13.648], [9.137, 6.985, 22.751], [2.171, 8.072, 18.816], [7.387, 9.738, 24.524], [5.64, 8.449, 24.145], [3.904, 3.095, 20.849], [2.141, 4.465, 22.561], [3.955, 0.387, 20.982], [3.891, 2.055, 24.583], [0.359, 8.317, 20.508], [5.63, 0.377, 18.879], [2.608, 2.987, 18.656], [9.143, 3.206, 24.149], [0.388, 0.621, 23.05], [5.645, 4.457, 22.564], [0.393, 2.055, 24.578], [2.512, 0.273, 18.865], [0.369, 0.272, 20.851], [7.392, 3.079, 20.72], [9.138, 8.45, 24.143], [9.142, 9.524, 20.332], [3.884, 9.739, 24.519], [7.388, 7.297, 24.571], [5.584, 2.905, 18.876], [2.243, 5.628, 18.932], [3.9, 5.647, 20.942], [7.326, 0.416, 20.901], [7.389, 5.866, 23.045], [7.345, 1.712, 19.15], [8.751, 0.272, 18.767], [9.119, 5.585, 19.099], [5.66, 9.513, 20.445], [0.403, 3.139, 20.357], [2.07, 9.54, 20.382], [3.886, 7.299, 24.57], [3.889, 4.494, 24.516], [2.155, 4.176, 20.345], [8.991, 4.749, 17.2], [0.384, 9.74, 24.515], [3.887, 5.868, 23.045], [7.372, 6.891, 19.175], [7.298, 5.657, 20.87], [7.393, 2.053, 24.586], [3.889, 0.621, 23.057], [0.39, 4.496, 24.512], [3.844, 6.955, 19.374], [5.643, 9.708, 22.566], [2.14, 6.988, 22.747], [5.643, 3.203, 24.151], [2.142, 1.735, 22.762], [8.053, 1.418, 14.399], [5.638, 6.981, 22.754], [7.37, 8.38, 20.617], [2.136, 9.711, 22.561], [9.141, 4.46, 22.561], [2.142, 3.207, 24.147], [5.642, 1.732, 22.769], [3.929, 1.656, 19.382], [8.752, 3.202, 18.614], [9.14, 1.736, 22.765], [7.39, 0.618, 23.058], [0.435, 5.647, 20.849], [7.49, 6.109, 17.085], [5.49, 5.61, 18.949], [2.138, 8.451, 24.14], [3.894, 8.391, 20.738], [5.635, 4.243, 20.492], [0.388, 5.87, 23.039], [7.393, 4.494, 24.519], [9.133, 9.711, 22.564], [9.192, 4.133, 20.493], [0.437, 6.837, 19.094], [0.389, 7.3, 24.567], [5.722, 2.704, 13.255], [2.098, 9.012, 13.295], [4.502, 4.126, 10.595], [7.54, 3.97, 15.327], [1.273, 4.765, 14.717], [9.08, 8.044, 18.763], [8.705, 10.32, 12.69], [6.515, 9.743, 16.732], [7.227, 1.806, 16.86], [0.441, 1.616, 18.207], [5.61, 8.119, 18.759], [8.805, 7.858, 12.008], [4.321, 9.614, 14.833], [5.356, 4.39, 16.78], [7.777, 6.384, 14.105]]}, "structure_after_r2SCAN": {"cell_angstrom": [10.5, 10.5, 30.0], "elements": "O O Si O Si O O O O O Si Si O O O O O O O Si O O Si O O O O O Si O O O O Si O Si O Si O O Si O O O Si O O O Si O Si Si Si Si Si O O O O O O O O O Si Si Si Si O Si O Si O O O Hf O O O O O O O Hf Hf O O O O O Hf Hf O O O O O O Hf Hf O O Hf O Hf O O Hf Hf O Hf Hf O O Hf O Hf O O Hf O O O O O O Hf O Hf O O Hf O O O Hf O Hf Hf O O Hf Hf O Rb Ba O O Rb O Ba Ba O Ba O O O Ba Ba", "tags": "111011001000011111000100110010101011101010011011010000000011000001111111212212121112222111212211112111111221122112221222212122221122111211222112111111111111111", "positions_angstrom": [[0.245, 3.178, 12.072], [10.201, 4.089, 9.488], [2.26, 0.444, 9.639], [2.556, 7.418, 8.884], [1.432, 2.041, 12.041], [9.662, 3.165, 15.51], [2.048, 0.667, 8.057], [3.734, 3.728, 6.123], [1.519, 9.56, 10.035], [0.396, 8.59, 7.84], [4.088, 7.032, 8.534], [5.14, 9.681, 7.005], [4.251, 5.845, 7.446], [2.712, 3.121, 12.116], [4.296, 8.044, 12.657], [-0.188, 6.215, 16.093], [0.338, 7.21, 10.108], [0.037, 7.624, 12.862], [7.866, 5.01, 7.734], [4.957, 4.532, 6.808], [5.914, 10.472, 8.206], [8.216, 0.064, 9.601], [1.022, 4.642, 8.697], [4.654, 8.32, 7.744], [6.264, 1.423, 10.556], [6.06, 9.276, 10.329], [7.579, 8.41, 8.035], [7.849, 2.363, 8.474], [8.198, 2.609, 14.992], [9.134, 9.117, 5.963], [1.259, 0.838, 13.042], [1.551, 3.405, 7.785], [6.947, 4.545, 10.046], [1.189, 8.236, 9.188], [4.95, 10.54, 12.339], [9.88, 7.069, 11.45], [4.09, 6.066, 14.413], [7.139, 3.821, 8.554], [3.048, 5.762, 12.041], [9.204, 5.132, 5.591], [3.004, 4.417, 11.154], [6.347, 9.361, 5.929], [3.873, 10.435, 6.332], [2.107, 4.818, 9.875], [4.27, 6.445, 12.904], [7.524, 7.031, 5.848], [5.679, 5.807, 12.165], [1.503, 1.595, 10.454], [2.306, 0.413, 6.473], [3.836, 0.377, 9.996], [7.704, 5.474, 6.186], [7.001, 9.549, 9.029], [0.225, 5.644, 5.979], [2.143, 3.384, 6.244], [7.676, 8.526, 6.41], [5.615, 3.677, 8.025], [6.231, 4.824, 5.779], [2.024, 1.841, 5.74], [5.048, 6.577, 9.756], [8.632, 2.56, 10.913], [0.423, 7.21, 5.523], [0.58, 5.734, 7.573], [1.295, 9.807, 5.808], [1.266, 4.502, 5.414], [0.193, 8.676, 6.248], [5.612, 5.307, 10.597], [9.723, 3.857, 11.025], [7.764, 1.611, 9.918], [9.48, 5.363, 11.622], [5.23, 0.128, 10.767], [6.696, 8.957, 13.64], [5.136, 9.272, 13.408], [8.94, 7.252, 21.96], [1.98, 8.349, 17.762], [7.19, 10.005, 23.733], [5.443, 8.716, 23.354], [3.707, 3.331, 20.071], [1.944, 4.732, 21.77], [3.721, 0.618, 20.167], [3.694, 2.322, 23.792], [0.227, 8.575, 19.653], [5.47, 0.61, 18.126], [2.447, 3.271, 17.867], [8.946, 3.474, 23.358], [0.192, 0.888, 22.259], [5.448, 4.724, 21.773], [0.196, 2.322, 23.787], [2.359, 0.505, 17.988], [0.199, 0.525, 20.021], [7.196, 3.332, 19.991], [8.941, 8.717, 23.352], [8.961, 9.773, 19.568], [3.687, 10.007, 23.728], [7.191, 7.565, 23.78], [5.413, 3.12, 18.143], [2.006, 5.898, 18.139], [3.69, 5.903, 20.12], [7.152, 0.651, 20.119], [7.192, 6.133, 22.253], [7.161, 1.966, 18.446], [8.578, 0.516, 18.006], [8.996, 5.857, 18.304], [5.46, 9.742, 19.669], [0.227, 3.422, 19.601], [1.901, 9.817, 19.553], [3.689, 7.567, 23.779], [3.692, 4.762, 23.725], [1.976, 4.448, 19.587], [8.866, 4.974, 16.454], [0.187, 10.008, 23.724], [3.69, 6.136, 22.253], [7.173, 7.115, 18.408], [7.13, 5.896, 20.061], [7.196, 2.32, 23.794], [3.692, 0.888, 22.266], [0.194, 4.763, 23.721], [3.654, 7.185, 18.524], [5.446, 9.975, 21.775], [1.942, 7.255, 21.956], [5.446, 3.471, 23.36], [1.945, 2.003, 21.971], [8.234, 1.497, 13.827], [5.442, 7.249, 21.963], [7.19, 8.624, 19.822], [1.939, 9.978, 21.77], [8.944, 4.728, 21.77], [1.945, 3.474, 23.356], [5.445, 2.0, 21.978], [3.748, 1.903, 18.591], [8.547, 3.472, 17.897], [8.942, 2.003, 21.974], [7.193, 0.886, 22.266], [0.244, 5.923, 20.068], [7.315, 6.294, 16.351], [5.294, 5.834, 18.164], [1.941, 8.719, 23.349], [3.646, 8.627, 19.865], [5.434, 4.48, 19.733], [0.191, 6.138, 22.248], [7.196, 4.761, 23.728], [8.936, 9.978, 21.773], [9.004, 4.41, 19.74], [0.244, 7.098, 18.309], [0.192, 7.567, 23.775], [5.676, 2.606, 13.03], [1.982, 8.949, 15.033], [4.499, 4.123, 10.605], [7.596, 4.147, 14.634], [1.417, 4.735, 14.522], [8.864, 8.325, 17.932], [9.187, 10.13, 12.47], [6.763, 9.905, 16.192], [7.128, 2.061, 16.132], [0.259, 1.889, 17.57], [5.44, 8.336, 17.997], [8.487, 7.84, 11.266], [4.36, 9.667, 14.753], [5.35, 4.495, 16.063], [7.92, 6.658, 13.703]]}, "run_times": ["melt and quench of 2 cells with the learned potential PET-MAD, 64 runs (159 atoms): 1,761 to 6,635 s each on 4 vCPUs (AMD EPYC, Intel Xeon).", "r²SCAN relaxation, 123 runs (159 atoms): 126 to 4,817 s each on 16 vCPUs (AMD EPYC, Intel Xeon).", "HSE06 single point, 4 runs (159 atoms): 655 to 1,001 s each on 16 vCPUs (Intel Xeon)."]}